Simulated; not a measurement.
{"formula": "Na5PuO6", "space_group": "C2/m", "property": "relaxed structure and formation energy", "method": {"name": "r²SCAN+U (U = 1 eV on Pu)", "program": "dft", "known_error": "On 18 oxides and halides of Np and Pu in our tests, each left out of the fit of its elements' energies, it missed measured formation enthalpies by 0.04 eV per atom on average, but, partly against estimated enthalpies, it put some halides 0.05 to 0.27 too low."}, "notes": ["A learned potential took the relaxation's first steps, and DFT finished it. No distortion of lower symmetry was looked for, except any that an order of spins or orbitals brings, so the crystal may be unstable against one.", "The values with spin–orbit coupling rest on a further run, with no atom moved and the spins started along c. All the others leave it out.", "The hull is built from a list of measured and predicted phases of these elements, in the same method. Most of those were relaxed by a learned potential and then loosely by DFT, which in a few left the potential's cell as it was.", "The energies of the metals with a U, and of O₂, F₂ and Cl₂, each have a shift that is fitted to measured formation enthalpies.", "The density takes Pu's mass number as 244.", "A label such as Na1 counts that element's sites, in the structure's order.", "The formation energy is relative to bcc Na, Pu's fitted energy and O₂'s fitted energy.", "Our list of phases has no other structure of this formula, so none was compared.", "The moments on plutonium are the spins alone, without the orbital moment, which opposes the spin and is usually as large or larger. The real moments on plutonium, and their order, may be quite different, or they may vanish.", "Plutonium has no stable isotope, so this crystal is radioactive.", "The formation energy isn't corrected for spin–orbit coupling.", "In our tests on NpO₂ and PuO₂, the gap in r²SCAN+U was 0.9 to 1.4 eV too narrow (against the measured gaps in McCleskey et al., J. Appl. Phys. 113, 013515, 2013).", "With spin–orbit coupling a gap in r²SCAN+U is usually too narrow, so it needn't be nearer the real one than the gap without.", "r²SCAN+U can choose the wrong magnetic order, or give one to a crystal that really has none."], "caution": "Some of these results are doubtful; see the notes after them.", "structure": {"cell": {"a": 5.77, "b": 9.92, "c": 5.698, "beta": 110.42}, "sites": [["Na", "2a", 0, 0, 0], ["Na", "4g", 0, 0.3249, 0], ["Na", "4h", 0, 0.1669, 0.5], ["Pu", "2d", 0, 0.5, 0.5], ["O", "4i", 0.2898, 0, 0.7108], ["O", "8j", 0.2182, 0.3555, 0.7236]], "relaxed_in": "r²SCAN+U (U = 1 eV on Pu)", "before_relaxation": {"source": "a calculated one from the Open Quantum Materials Database", "space_group": "C2/m", "cell": {"a": 5.766, "b": 9.907, "c": 5.681, "beta": 110.51}, "sites": [["Na", "2a", 0, 0, 0], ["Na", "4g", 0, 0.3219, 0], ["Na", "4h", 0, 0.1669, 0.5], ["Pu", "2d", 0, 0.5, 0.5], ["O", "4i", 0.2889, 0, 0.7129], ["O", "8j", 0.2212, 0.3538, 0.7266]]}}, "values": {"formation_energy_eV_per_atom": -2.155, "energy_above_hull_meV_per_atom": 0, "band_gap_eV": 2.27, "gap_is_direct": false, "least_direct_gap_eV": 2.42, "density_g_per_cm3": 4.94, "volume_Å3_per_atom": 12.74, "magnetic_order": "ferromagnetic", "kind_of_order_is_decided_in_this_method": false, "net_moment_μB_per_formula_unit": 1.0, "band_gap_with_spin_orbit_eV": 1.96, "dimensions_of_bonding": 3, "is_polar": false, "nearest_neighbours_Å": {"Pu–O": 1.98, "Na–O": 2.32}, "neighbours": {"Na1": "6 O (4 at 2.32 and 2 at 2.73 Å) [NaO₆ octahedron, uneven bonds, angles 76 to 104°]", "Na2": "6 O (2 at 2.35, 2 at 2.41 and 2 at 2.56 Å) [NaO₆ octahedron, angles 73 to 97°]", "Na3": "6 O (4 at 2.36 and 2 at 2.40 Å) [NaO₆ octahedron, angles 73 to 99°]", "Pu": "6 O (2 at 1.98 and 4 at 2.04 Å) [PuO₆ octahedron]", "O1": "1 Pu at 1.98 Å and 5 Na (2 at 2.36, 2 at 2.41 and 1 at 2.73 Å)", "O2": "1 Pu at 2.04 Å and 5 Na at 2.32 to 2.56 Å"}, "shortest_distances_of_other_pairs_Å": {"Na–Na": 3.22, "Na–Pu": 3.27}, "lowest_mixture_of_other_formulas": [{"formula": "Na4PuO5", "space_group": "I4/m", "share_of_atoms": 0.833, "formation_energy_eV_per_atom": -2.262, "structure_is_by_analogy": true}, {"formula": "Na2O2", "space_group": "P-62m", "share_of_atoms": 0.167, "formation_energy_eV_per_atom": -1.27, "structure_is_from": "the Materials Project"}], "energy_above_that_mixture_meV_per_atom": -58}, "notes_on_the_results": {"notes": ["Another state ties with parallel spins, which are shown by convention.", "The lowest orders that were compared lie within 1 meV per magnetic atom of each other, so in this method the crystal would order only below about 10 K, if at all, unless other pairs of spins couple more strongly.", "The relaxed crystal is itself among the listed phases, one built by analogy with a form of Na₅NpO₆.", "The magnetic order is undecided, since the lowest states are too close to rank with confidence.", "The gap depends on the order: in r²SCAN+U and on the same k-points, another state, with opposed spins and no net moment, has a gap that is 0.07 eV wider.", "Occupations of the f shells' natural orbitals, out of 1 for each spin, with U = 1 eV on Pu: Pu, majority 0.99, 0.54, 0.51 × 2, 0.23, 0.22 × 2 and minority 0.38, 0.34, 0.33, 0.20 × 2, 0.19, 0.00. These 5f orbitals are found without spin–orbit coupling, which would mix them, so the real states are combinations of them.", "The electrons with a U may settle in several states, and this is the lowest that a search found in this cell.", "The band gap runs from the top of the valence bands at a point near k = (0.36, 0, −0.48) in the minority spin to the bottom of the conduction bands at the zone-boundary point k = (0, 0, 0.5) in the other. The least direct gap within one spin lies at the zone-boundary point k = (0, 0, 0.5). Here k is in the reciprocal axes of the conventional cell."]}, "run_times": {"relaxation_and_ground_state": ["r²SCAN+U single point, 9 runs: from 11 s (12 atoms, 36 k-points, spin-polarised, light settings) to 52 s (24 atoms, 32 k-points, spin-polarised, light settings) on 4 vCPUs (AMD EPYC), summing to 4.3 min.", "r²SCAN+U single point, 5 runs (spin-polarised): from 16 s (24 atoms, 32 k-points, light settings) to 39 s (24 atoms, 147 k-points) on 16 vCPUs (AMD EPYC), summing to 2.1 min.", "r²SCAN+U search for the lowest filling of the orbitals, 2 runs (12 atoms, 3×3×3 k-mesh, spin-polarised, light settings): 12 s to 1.8 min each on 4 vCPUs (AMD EPYC).", "r²SCAN+U relaxation (12 atoms, 4×4×4 k-mesh, spin-polarised, 7 steps): 41 s on 16 vCPUs (AMD EPYC).", "r²SCAN+U single point with band energies, 3 runs (12 atoms, 294 k-points, spin-polarised): from 16 s (bands at 10 k-points) to 30 s (bands at 148 k-points) on 16 vCPUs (AMD EPYC), summing to 66 s.", "r²SCAN+U single point with band energies (12 atoms, 36 k-points, bands at 17 k-points, spin-polarised): 20 s on 4 vCPUs (AMD EPYC).", "r²SCAN+U+SOC single point with band energies, 2 runs (12 atoms, 36 k-points): 26 s (bands at 17 k-points) and 2.5 min (with a search for the band edges over many further k-points) on 16 vCPUs (AMD EPYC).", "Together these used 2.3 vCPU-hours."]}}